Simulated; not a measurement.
{"formula": "Cu2CdSiTe2Se2", "space_group": "Fmm2", "property": "point defect", "of": {"defect": "Li on Cd's site"}, "method": {"name": "HSE06 supercell at one k-point, with the atoms held where r²SCAN+rVV10 left them after a search in PBEsol, and corrected for its size", "program": "VASP 6.6.1, with our DFT code for the band gap and the permittivities, and pydefect 0.10.1 for the correction"}, "notes": ["Charges from +1 to −1 were calculated, in a supercell of 48 atoms whose images lie 11.0 Å apart. There, at one mean-value k-point, away from Γ, VASP relaxed seven defect structures with PBEsol, and then, with r²SCAN+rVV10, the best at each charge that the defect held. A relaxation stops, often at its first step in the second functional, once it is predicted to gain under 4 meV more in the first or 8 meV in the second, and that gain is counted. One that runs out of steps may have up to 50 meV left. The size correction (after Kumagai and Oba) uses a static permittivity of 11.5 to 12.5 by axis.", "Only the nearest neighbours are listed, so longer bonds may be left out.", "A shallow level's depth isn't the hybrid's own, since the model takes its mass and permittivity from the study in r²SCAN.", "The remaining notes are on the crystal's structure and ground state.", "r²SCAN+rVV10 puts Cu's and Ag's filled d levels too high, so such a compound's gap is typically 0.6 to 1.1 eV too narrow, and can close."], "caution": "Some of these results are doubtful; see the notes after them.", "values": {"host_band_gap_eV": 1.18, "stable_charges": [0, -1], "transition_levels": [{"charges": "0/-1", "above_valence_band_eV": 0.04, "below_conduction_band_eV": 1.14, "kind": "shallow acceptor"}]}, "structure": {"cell": {"a": 8.347, "b": 8.419, "c": 11.27}, "sites": [["Cu", "8b", 0.25, 0.25, 0], ["Cd", "4a", 0, 0, 0.2271], ["Si", "4a", 0, 0, 0.7296], ["Te", "8c", 0, 0.2308, 0.8715], ["Se", "8d", 0.2215, 0, 0.6047]], "relaxed_in": "r²SCAN+rVV10", "starting_structure": "a calculated one from the Open Quantum Materials Database"}, "ground_state": {"method": "r²SCAN+rVV10", "program": "our DFT code", "energy_above_hull_meV_per_atom": 32, "magnetic_order": "none"}, "notes_on_the_results": {"notes": ["VASP then ran HSE06 on two of the defect's structures and on the perfect cell, with the atoms held. Those are the states that were stable in r²SCAN or might become so, and the hybrid hasn't tested any other charge. The valence-band top is the perfect cell's highest level, moved by r²SCAN's step from its k-point to the true top, and the gap of 1.2 eV is HSE06's by our DFT code. These values leave out spin–orbit coupling, which narrows the ground state's gap by 0.09 eV.", "As the Fermi level rises through the gap, the defect's charge goes from 0 to −1. (0/−1) is shallow: no deeper state of its hole was found, and a hydrogen-like model with a calculated band mass of 0.48 free-electron masses binds it by roughly 0.044 eV. No positive state was found to be stable in the gap.", "Counting from the valence-band top, the study from r²SCAN+rVV10's energies, in the same gap, has (0/−1) shallow, about 0.044 eV from the valence-band top by a hydrogen-like model.", "At a charge of −1, it has 2 Se at 2.59 Å and 2 Te at 2.75 Å, where Cd had 2 Se at 2.70 Å and 2 Te at 2.79 Å.", "In HSE06 some of the charge is in a band at a charge of 0, so that state is left out.", "These further numbers aren't settled. A state at a charge of 0 isn't counted, since some of the charge is in a band. If it is counted, then by HSE06's own states, at 0 and −1, (0/−1) lies 0.07 eV above the valence-band top. The energy of so spread a hole depends on the cell. At its one k-point, the perfect crystal's highest filled level lies 0.20 eV below the valence-band top, and the hole gains up to 0.11 eV by exchange with itself."], "on_the_method": {"known_error": "Only two deep acceptors' levels were checked, which were 0.06 and 0.13 eV deeper than measured."}}, "run_times": {"this_property": ["Our DFT code, r²SCAN single point, 2 runs (8 atoms): 12 s (4×4×4 k-mesh) and 23 s (200 k-points) on 4 vCPUs (AMD EPYC).", "Our DFT code, r²SCAN single point with band energies, 4 runs (8 atoms): from 16 s (5×5×5 k-mesh, bands at 4 k-points) to 46 s (128 k-points, bands at 110 k-points) on 4 vCPUs (AMD EPYC), summing to 99 s.", "Our DFT code, HSE06 single point with band energies (8 atoms, 75 k-points, bands at 1 k-point): 63 s on 16 vCPUs (AMD EPYC).", "Our DFT code, r²SCAN DFPT Γ-point phonons, permittivity and Born charges with their ground state (8 atoms, 200 k-points, further k-points of its own for the field's response): 97 s on 16 vCPUs (AMD EPYC).", "pydefect, finite-size charge corrections, 7 runs: 2 s each on 4 vCPUs (AMD EPYC), summing to 14 s.", "Its runs, timed or not, include those on the perfect crystal, and the semilocal search for the defect's structures."]}}